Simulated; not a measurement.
{"formula": "K2Be(C2O4)2", "space_group": "Pnma", "property": "electric field gradients and quadrupole couplings", "method": {"name": "r²SCAN", "program": "dft", "known_error": "In our tests on 74 crystals, 83 quadrupole couplings of various elements lay typically 10% from the measured ones, and within 25% four times in five, though small ones can be far off."}, "notes": ["The gradients are for atoms at rest. Vzz is the tensor's principal value of largest size. A coupling is the size of eQVzz/h, for the isotope's tabulated quadrupole moment Q (Stone, IAEA, INDC(NDS)-0833, 2021). A site's number counts its element's sites in the structure's order.", "The remaining notes are on the crystal's structure and ground state.", "The gap in r²SCAN is typically 20 to 30% too narrow, by our tests."], "caution": "Some of these results are doubtful; see the notes after them.", "values": {"sites": {"K": {"Vzz_1e21_V_per_m2": -0.89, "asymmetry": 0.25, "Vzz_axis": "at 72° to its shortest bond (to O)", "isotope": "39K", "quadrupole_coupling_size_MHz": 1.3, "highest_NQR_line_MHz": 0.656}, "Be": {"Vzz_1e21_V_per_m2": -0.25, "asymmetry": 0.0, "isotope": "9Be", "quadrupole_coupling_size_MHz": 0.321, "highest_NQR_line_MHz": 0.161}, "C1": {"Vzz_1e21_V_per_m2": 3.84, "asymmetry": 0.49}, "C2": {"Vzz_1e21_V_per_m2": 3.85, "asymmetry": 0.48}, "C3": {"Vzz_1e21_V_per_m2": 3.84, "asymmetry": 0.49}, "O1": {"Vzz_1e21_V_per_m2": -14.5, "asymmetry": 0.13, "isotope": "17O", "quadrupole_coupling_size_MHz": 8.99, "highest_NQR_line_MHz": 2.69}, "O2": {"Vzz_1e21_V_per_m2": 10.8, "asymmetry": 0.84, "isotope": "17O", "quadrupole_coupling_size_MHz": 6.66, "highest_NQR_line_MHz": 1.81}, "O3": {"Vzz_1e21_V_per_m2": -14.4, "asymmetry": 0.13, "isotope": "17O", "quadrupole_coupling_size_MHz": 8.89, "highest_NQR_line_MHz": 2.66}, "O4": {"Vzz_1e21_V_per_m2": 10.5, "asymmetry": 0.94, "isotope": "17O", "quadrupole_coupling_size_MHz": 6.52, "highest_NQR_line_MHz": 1.74}, "O5": {"Vzz_1e21_V_per_m2": -14.6, "asymmetry": 0.13, "isotope": "17O", "quadrupole_coupling_size_MHz": 9.03, "highest_NQR_line_MHz": 2.7}, "O6": {"Vzz_1e21_V_per_m2": 10.7, "asymmetry": 0.87, "isotope": "17O", "quadrupole_coupling_size_MHz": 6.62, "highest_NQR_line_MHz": 1.79}}}, "structure": {"cell": {"a": 13.329, "b": 8.903, "c": 6.63}, "sites": [["K", "8d", 0.1044, 0.0019, 0.1887], ["Be", "4c", 0.2443, 0.25, 0.9221], ["C", "4c", 0.0907, 0.25, 0.7373], ["C", "4c", 0.1801, 0.25, 0.5863], ["C", "8d", 0.1436, 0.6627, 0.6775], ["O", "4c", 0.0032, 0.25, 0.6817], ["O", "4c", 0.1224, 0.25, 0.9217], ["O", "4c", 0.1681, 0.25, 0.4034], ["O", "4c", 0.2649, 0.25, 0.6807], ["O", "8d", 0.092, 0.5878, 0.7918], ["O", "8d", 0.2037, 0.6106, 0.5407]], "relaxed_in": "r²SCAN", "starting_structure": "a measured one from the Crystallography Open Database"}, "ground_state": {"method": "r²SCAN", "program": "dft", "energy_above_hull_meV_per_atom": 51, "magnetic_order": "none"}, "notes_on_the_results": {"notes": ["Where the asymmetry is near 1, Vzz's sign and axis say little."]}, "run_times": {"this_property": ["r²SCAN single point with electric field gradients (60 atoms, 48 k-points): 23 s on 16 vCPUs (AMD EPYC)."]}}